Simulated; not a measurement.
{"formula": "ScRu", "space_group": "Pm-3m", "property": "relaxed structure and ground state", "method": {"name": "PBE", "program": "VASP 6.6.1", "in_general": "The crystal is relaxed with density functional theory in VASP, a plane-wave PAW code, using PBE, a GGA functional, with spin. DFT starts from a learned potential's guess (PET-MAD or PET-OMat) where that lies near the starting structure, and from the starting structure too where the guess goes far. A few collinear magnetic orders are tried wherever a moment survives, and the relaxation keeps the starting symmetry unless such an order lowers it. All this is at 0 K, for perfectly ordered crystals, without zero-point energy, spin–orbit coupling, a Hubbard U or long-range dispersion forces. VASP gives the energies, forces and stresses, and our own optimiser moves the atoms and the cell, with the stress corrected for the finite cutoff."}, "structure": {"cell": {"a": 3.211}, "sites": [["Sc", "1a", 0, 0, 0], ["Ru", "1b", 0.5, 0.5, 0.5]], "relaxed_in": "PBE", "starting_structure": "a measured one from the Crystallography Open Database", "before_relaxation": {"space_group": "Pm-3m", "cell": {"a": 3.203}, "sites": [["Sc", "1a", 0, 0, 0], ["Ru", "1b", 0.5, 0.5, 0.5]]}}, "values": {"volume_Å3_per_atom": 16.55, "density_g_per_cm3": 7.33, "formation_energy_eV_per_atom": -0.51, "band_gap_eV": 0.0, "magnetic_order": "none"}, "measured": ["Measured at an unlisted temperature: a = 3.203 Å (Transactions of the Metallurgical Society of AIME 224, 1082, 1962; COD 1523180). The relaxed volume is 0.8% larger."], "notes_on_the_results": {"notes": ["Relaxed ScRu: space group Pm-3m, 2 atoms in the primitive cell, 16.55 Å³ per atom, 7.33 g/cm³", "Neighbours: Sc has 8 Ru at 2.78 Å and 6 Sc at 3.21 Å. Ru has 8 Sc at 2.78 Å and 6 Ru at 3.21 Å.", "Formation energy: −0.510 eV per atom, from hcp Sc (space group P6_3/mmc) and hcp Ru (space group P6_3/mmc).", "Magnetism: no moments. No lower state came from starting with parallel or opposed spins.", "Band gap (PBE): none, so it is a metal. The density of states at the Fermi level, averaged over about 0.1 eV, is 0.99 per eV per atom."]}, "run_times": {"this_calculation": ["VASP, PBE single point, 9 runs (light settings): from 9 s (2 atoms, 1,372 k-points) to 41 s (4 atoms, 864 k-points, spin-polarised) on 16 vCPUs, summing to 3.0 min.", "The learned potential PET-OMat, finite-difference Hessian to precondition DFT's relaxation, 2 runs (2 atoms): 11 to 12 s each on 4 vCPUs (AMD EPYC).", "VASP, PBE relaxation, 2 runs (2 atoms, 2 steps): 18 s (1,458 k-points) and 19 s (3,456 k-points) on 16 vCPUs (Intel Xeon).", "VASP, PBE single point with band energies (2 atoms, 1,372 k-points, bands at 140 k-points): 17 s on 16 vCPUs (AMD EPYC).", "Together these used 63 vCPU-minutes."]}}